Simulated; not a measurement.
{"formula": "Rb2KCrF6", "space_group": "Fm-3m", "property": "electronic permittivity and Born charges", "method": {"name": "HSE06 perturbation theory, with the ions held, on the structure from r²SCAN+U (U = 1 eV on Cr), in its magnetic order", "program": "dft", "known_error": "In our tests of HSE06 on 15 magnetic insulators, beside four in which it gave no value or didn't finish, the electronic permittivity was typically 6% from the measured one, and no crystal's mean error was much over 10%, except in two compounds of Eu, whose values were 20 and 51% too high."}, "notes": ["The indices and the reflectance, at normal incidence, hold well below the gap and above the vibrations, and the polarisability is by Clausius and Mossotti's relation.", "Tensors have x along a and y in the plane of a and b, and a Born tensor is that of the atom at its site's listed position, with a row for each direction of the field.", "The remaining notes are on the crystal's structure and ground state.", "In our tests on five chlorides and bromides, the gap in r²SCAN with a U was up to 1.5 eV too narrow. We have tested no fluoride, whose gap may be several eV too narrow.", "r²SCAN+U can choose the wrong magnetic order, or give one to a crystal that really has none."], "caution": "Some of these results are doubtful; see the notes after them.", "values": {"electronic_permittivity": 2.08, "refractive_index": 1.44, "principal_refractive_indices": [1.442, 1.442, 1.442], "birefringence": 0.0, "reflectance_below_the_gap": 0.033, "electronic_polarisability_Å3_per_formula_unit": 10.8, "electronic_permittivity_tensor": [[2.08, 0, 0], [0, 2.08, 0], [0, 0, 2.08]], "born_charges_e": [{"site": "Rb", "mean": 1.23}, {"site": "K", "mean": 1.26}, {"site": "Cr", "mean": 2.9}, {"site": "F", "mean": -1.1, "tensor": [[-1.69, 0, 0], [0, -0.81, 0], [0, 0, -0.81]]}]}, "structure": {"cell": {"a": 8.814}, "sites": [["Rb", "8c", 0.25, 0.25, 0.25], ["K", "4a", 0, 0, 0], ["Cr", "4b", 0.5, 0.5, 0.5], ["F", "24e", 0.2829, 0, 0]], "relaxed_in": "r²SCAN+U (U = 1 eV on Cr)", "starting_structure": "a measured one from the Crystallography Open Database"}, "ground_state": {"method": "r²SCAN+U", "program": "dft", "energy_above_hull_meV_per_atom": 0, "magnetic_order": "ferromagnetic", "kind_of_order_is_decided_in_this_method": false}, "notes_on_the_results": {"notes": ["The structure's stability wasn't tested in HSE06. In r²SCAN+U a vibration at Γ is imaginary, at 46i cm⁻¹.", "The remaining notes are on the crystal's structure and ground state.", "The magnetic order is undecided, since the lowest states are too close to rank with confidence."]}, "run_times": {"this_property": ["HSE06 single point (10 atoms, 16 k-points, spin-polarised): 8 s on 16 vCPUs (AMD EPYC).", "HSE06 DFPT permittivity and Born charges with their ground state (10 atoms, 16 k-points, further k-points of its own for the field's response, spin-polarised): 79 s on 16 vCPUs (AMD EPYC).", "Together these used 23 vCPU-minutes."]}}